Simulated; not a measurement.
{"formula": "YFeSi", "space_group": "P-62m", "property": "altermagnetism and spin splitting", "method": {"name": "r²SCAN", "program": "dft", "known_error": "Its classing of a given order agreed with a second analysis for all 137 antiferromagnets in our tests, so it is as sure as the calculated order and structure."}, "notes": ["In the calculated order, spins are parallel out to 2.48 Å, and opposed in all of the Fe–Fe pairs at 4.13 Å and in 5/6 at 4.81 Å. The real crystal's pattern can be another.", "The remaining notes are on the crystal's structure and ground state.", "r²SCAN puts the magnetic metals Cr, Fe and Co too low in energy beside many of their compounds, so one that has been made can seem unstable, most of all where that element is among its competing phases.", "r²SCAN can give a metal moments that are too large, or that the real one lacks, and can choose the wrong order."], "caution": "The crystal's structure or ground state is in some doubt; see the notes after the results.", "structure": {"cell": {"a": 6.789, "c": 4.126}, "sites": [["Y", "3f", 0.4194, 0, 0], ["Fe", "3g", 0.7891, 0, 0.5], ["Si", "1a", 0, 0, 0], ["Si", "2d", "1/3", "2/3", 0.5]], "relaxed_in": "r²SCAN", "starting_structure": "a guess, made by putting other elements into a known structure and scaling its cell"}, "values": {"is_altermagnet": false, "largest_spin_moment_within_a_sphere_μB": 2.86}, "ground_state": {"method": "r²SCAN", "program": "dft", "energy_above_hull_meV_per_atom": 95, "magnetic_order": "antiferromagnetic"}, "notes_on_the_results": {"notes": ["It isn't an altermagnet, since a translation takes one spin's atoms to the other's, which makes the two spins' bands the same at every k-point. None of the orders that were searched is one.", "The remaining notes are on the crystal's structure and ground state.", "Another structure of this formula, one built by analogy with a form of TbFeSi, in space group P4/nmm, lies 40 meV per atom below the crystal.", "In its magnetic order, a distortion strains the crystal by up to 0.2% and shifts atoms by up to 0.01 Å, which is averaged out in the structure that is given."]}}